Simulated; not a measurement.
{"formula": "Ca2NiFeO6", "space_group": "C2/m", "property": "Bader charges", "method": {"name": "r²SCAN+U (U = 2.4 eV on Ni and 2.5 eV on Fe), with Bader's analysis of the density", "program": "our DFT code", "known_error": "In our tests on over 100 crystals, our DFT code's and VASP's mean charges of an element differed by 0.01 e in the median, and by about 0.3 e at most, in perchlorates, where our DFT code's match a calculation with all the electrons."}, "notes": ["A Bader charge is not an oxidation state: in a salt it's usually smaller, and in an alloy it also counts how the atoms share the space.", "Our own script averages the atoms' charges, and gives any maximum of the density on a bond between two like atoms of a non-metal or metalloid to those atoms.", "Electrons between the atoms, as in an electride, count as an atom's unless the density has a maximum there.", "The remaining notes are on the crystal's structure and ground state.", "r²SCAN+U can choose the wrong magnetic order, or give one to a crystal that really has none."], "caution": "The crystal's structure or ground state is in some doubt; see the notes after the results.", "structure": {"cell": {"a": 9.133, "b": 5.256, "c": 5.357, "beta": 125.86}, "sites": [["Ca", "4i", 0.2505, 0, 0.7433], ["Ni", "2a", 0, 0, 0], ["Fe", "2d", 0, 0.5, 0.5], ["O", "4i", 0.2516, 0, 0.1758], ["O", "8j", 0.0415, 0.251, 0.2939]], "relaxed_in": "r²SCAN+U (U = 2.4 eV on Ni and 2.5 eV on Fe)", "starting_structure": "a calculated one from the Alexandria database"}, "values": {"mean_charges_e": {"Ca": 1.61, "Ni": 1.51, "Fe": 1.98, "O": -1.12}, "mean_basin_volumes_Å3": {"Ca": 11.1, "Ni": 7.0, "Fe": 6.4, "O": 11.4}}, "ground_state": {"method": "r²SCAN+U", "program": "our DFT code", "energy_above_hull_meV_per_atom": 48, "magnetic_order": "ferromagnetic"}, "notes_on_the_results": {"notes": ["The remaining notes are on the crystal's structure and ground state.", "The crystal comes out as a metal with its U, which suits insulators: a U favours moments, and an order of charges or orbitals that would open a gap can be missed."]}, "run_times": {"this_property": ["Our DFT code, r²SCAN+U single point with Bader charges (10 atoms, 864 k-points, spin-polarised): 44 s on 16 vCPUs (AMD EPYC)."]}}